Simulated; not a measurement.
{"formula": "KTlCdF4", "space_group": "I4mm", "property": "band gap", "method": {"name": "HSE06, without phonons or spin–orbit coupling, but for the values that name the coupling", "program": "dft", "known_error": "In our tests on ten halides of Tl or Pb, HSE06 without spin–orbit coupling missed the measured gap by 0.3 eV on average, either way."}, "notes": ["The change that spin–orbit coupling makes to the gap is from HSE06 made self-consistent with it.", "In our tests on five halides of Tl or Pb, HSE06's gap with the coupling was 0.4 to 1.0 eV narrower than the measured one.", "Coordinates of k are in the reciprocal axes of the conventional cell."], "values": {"band_gap_eV": 5.15, "gap_type": "direct", "valence_top_at": "zone-boundary point k = (0.5, 0, 0.5)", "conduction_bottom_at": "zone-boundary point k = (0.5, 0, 0.5)", "least_direct_gap_eV": 5.15, "band_gap_with_spin_orbit_eV": 4.94, "least_direct_gap_with_spin_orbit_eV": 4.94}, "structure": {"cell": {"a": 4.374, "c": 13.468}, "sites": [["K", "2a", 0, 0, 0], ["Tl", "2a", 0, 0, 0.2929], ["Cd", "2a", 0, 0, 0.6429], ["F", "2a", 0, 0, 0.4759], ["F", "2a", 0, 0, 0.8072], ["F", "4b", 0, 0.5, 0.1308]], "relaxed_in": "r²SCAN", "starting_structure": "a calculated one from the Alexandria database"}, "ground_state": {"method": "r²SCAN", "program": "dft", "energy_above_hull_meV_per_atom": 30, "band_gap_eV": 4.33, "band_gap_with_spin_orbit_eV": 4.11, "magnetic_order": "none"}, "notes_on_the_results": {"notes": ["The valence bands are as high at a point near k = (0.5, 0, 0), to within 0.01 eV."]}, "run_times": {"this_property": ["HSE06 single point with band energies, 2 runs (7 atoms): 10 s (32 k-points, bands at 1 k-point) and 18 s (75 k-points, bands at 5 k-points) on 16 vCPUs (Intel Xeon).", "HSE06+SOC single point with band energies (7 atoms, 32 k-points, bands at 1 k-point): 72 s on 16 vCPUs (Intel Xeon).", "Together these used 27 vCPU-minutes."]}}